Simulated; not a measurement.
{"formula": "CuNpCl5", "space_group": "C2/c", "property": "relaxed structure and formation energy", "method": {"name": "r²SCAN+U+rVV10 (U = 3 eV on Cu)", "program": "dft", "known_error": "On oxides, oxysalts and halides of mono- and divalent Cu in our tests, each left out of the fit of its elements' energies, it missed measured formation enthalpies by 0.02 eV per atom on average."}, "notes": ["A learned potential took the relaxation's first steps, and DFT finished it. No distortion of lower symmetry was looked for, except any that an order of spins or orbitals brings, so the crystal may be unstable against one.", "The values with spin–orbit coupling rest on a further run, with no atom moved and the spins started along c. All the others leave it out. With Pa to Cm we haven't tested the coupling's effect on the formation energy against measurement, and it can differ much between functionals and between programs.", "The hull is built from a list of measured and predicted phases of these elements, in the same method. Most of those were relaxed by a learned potential and then loosely by DFT, which in a few left the potential's cell as it was.", "The energies of the metals with a U, and of O₂, F₂ and Cl₂, each have a shift that is fitted to measured formation enthalpies.", "A label such as Cl1 counts that element's sites, in the structure's order.", "The formation energy is relative to Cu's fitted energy, α-Np and Cl₂'s fitted energy.", "Our list of phases has no other structure of this formula, so none was compared.", "A partly filled 5f shell has several states in r²SCAN, and a calculation can end in one that is up to 0.1 eV per atom above the lowest, with another gap and another ranking of the magnetic orders.", "The moments on neptunium are the spins alone, without the orbital moment, which opposes the spin and is usually as large or larger. The real moments on neptunium, and their order, may be quite different, or they may vanish.", "Neptunium has no stable isotope, so this crystal is radioactive.", "r²SCAN+U+rVV10 can choose the wrong magnetic order, or give one to a crystal that really has none."], "caution": "Some of these results are doubtful; see the notes after them.", "values": {"formation_energy_eV_per_atom": -1.674, "energy_above_hull_meV_per_atom": 48, "band_gap_eV": 0.97, "gap_is_direct": true, "least_direct_gap_eV": 0.97, "density_g_per_cm3": 4.04, "volume_Å3_per_atom": 28.05, "magnetic_order": "ferromagnetic", "kind_of_order_is_decided_in_this_method": false, "net_moment_μB_per_formula_unit": 3.0, "formation_energy_with_spin_orbit_eV_per_atom": -1.669, "band_gap_with_spin_orbit_eV": 0.93, "dimensions_of_bonding": 3, "is_polar": false, "nearest_neighbours_Å": {"Cu–Cl": 2.28, "Np–Cl": 2.58}, "neighbours": {"Cu": "4 Cl (2 at 2.28 and 2 at 2.33 Å) [CuCl₄ tetrahedron, angles 101 to 128°]", "Np": "6 Cl (2 at 2.58, 2 at 2.59 and 2 at 2.69 Å) [NpCl₆ octahedron]", "Cl1": "2 Np at 2.69 Å (148° apart)", "Cl2": "1 Cu at 2.33 Å and 1 Np at 2.58 Å", "Cl3": "1 Cu at 2.28 Å and 1 Np at 2.59 Å"}, "lowest_mixture_of_other_formulas": [{"formula": "NpCl3", "space_group": "P6_3/m", "share_of_atoms": 0.571, "formation_energy_eV_per_atom": -2.449, "structure_is_from": "the Materials Project"}, {"formula": "CuCl2", "space_group": "C2/m", "share_of_atoms": 0.429, "formation_energy_eV_per_atom": -0.754, "structure_is_from": "the Materials Project"}], "energy_above_that_mixture_meV_per_atom": 48}, "structure": {"cell": {"a": 10.113, "b": 8.814, "c": 9.98, "beta": 117.99}, "sites": [["Cu", "4e", 0, 0.1451, 0.25], ["Np", "4c", 0.25, 0.25, 0], ["Cl", "4e", 0, 0.6671, 0.25], ["Cl", "8f", 0.1205, 0.312, 0.1624], ["Cl", "8f", 0.1665, 0.0311, 0.4699]], "relaxed_in": "r²SCAN+U+rVV10 (U = 3 eV on Cu)", "before_relaxation": {"source": "a calculated one from the Alexandria database", "space_group": "C2/c", "cell": {"a": 10.279, "b": 9.669, "c": 10.017, "beta": 118.76}, "sites": [["Cu", "4e", 0, 0.137, 0.25], ["Np", "4c", 0.25, 0.25, 0], ["Cl", "4e", 0, 0.6674, 0.25], ["Cl", "8f", 0.1194, 0.2864, 0.1649], ["Cl", "8f", 0.1654, 0.0075, 0.4531]]}}, "notes_on_the_results": {"notes": ["Through its 4 Cl, Cu shares corners with 4 Np. Through its 6 Cl, Np shares corners with 4 Cu and 2 Np (Np–Cl–Np 148°).", "The magnetic order is undecided, since the lowest states are too close to rank with confidence.", "The gap depends on the order: in r²SCAN+U+rVV10 and on the same k-points, another state, with opposed spins and no net moment, has a gap that is 0.12 eV wider.", "Occupations of the d shells' natural orbitals, out of 1 for each spin, with U = 3 eV on Cu: Cu, majority 0.99 × 4, 0.98 and minority 0.99 × 3, 0.98, 0.96.", "The band gap is direct, at the zone-boundary point k = (1, 0, 0). Both edges of the gap belong to the majority spin. The conduction bands are as low at the zone-boundary point k = (0.5, 0.5, −0.5), to within 0.01 eV. r²SCAN puts the filled 5f levels of neptunium too high and the empty ones too low, so the real gap may be much wider than r²SCAN's, as it was by 1.5 to 2 eV in our tests of three dioxides. Here k is in the reciprocal axes of the conventional cell."]}, "run_times": {"relaxation_and_ground_state": ["The learned potential PET-OMat, first guess at the structure, which DFT may not use (14 atoms): 10 s on 4 vCPUs (AMD EPYC).", "r²SCAN+U+rVV10 single point, 23 runs (spin-polarised): from 40 s (14 atoms, 48 k-points, light settings) to 9.5 min (28 atoms, 64 k-points) on 16 vCPUs (Intel Xeon), summing to 52 min.", "r²SCAN+U+rVV10 single point, 2 runs (14 atoms, 30 k-points, light settings): 2.1 min and 2.3 min (spin-polarised) on 4 vCPUs (Intel Xeon).", "r²SCAN+U+rVV10 relaxation, 2 runs (14 atoms, 30 k-points, spin-polarised): 2.2 min (2 steps) and 7.2 min (11 steps) on 16 vCPUs (Intel Xeon).", "r²SCAN+U+rVV10 single point with band energies, 3 runs (14 atoms, spin-polarised): from 74 s (36 k-points, bands at 17 k-points) to 4.4 min (128 k-points, bands at 27 k-points) on 16 vCPUs (Intel Xeon), summing to 9.1 min.", "r²SCAN+U+rVV10+SOC single point with band energies (14 atoms, 36 k-points, bands at 17 k-points): 6.9 min on 16 vCPUs (Intel Xeon).", "Together these used 21 vCPU-hours."]}}